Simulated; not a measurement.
{"formula": "Rb3ThU2O9", "space_group": "P3m1", "property": "relaxed structure and formation energy", "method": {"name": "r²SCAN+U (U = 1 eV on uranium)", "program": "dft", "known_error": "On oxides and halides of Ce and uranium in our tests, it missed measured formation enthalpies by 0.04 eV per atom on average."}, "notes": ["A learned potential took the relaxation's first steps, and DFT finished it. No distortion of lower symmetry was looked for, except any that an order of spins or orbitals brings, so the crystal may be unstable against one.", "The values with spin–orbit coupling rest on a further run, with no atom moved and the spins started along c. All the others leave it out.", "The hull is built from a list of measured and predicted phases of these elements, in the same method. Most of those were relaxed by a learned potential and then loosely by DFT, which in a few left the potential's cell as it was.", "The energies of the metals with a U, and of O₂, F₂ and Cl₂, each have a shift that is fitted to measured formation enthalpies.", "A label such as Rb1 counts that element's sites, in the structure's order.", "The formation energy is relative to bcc Rb, fcc Th, uranium's fitted energy and O₂'s fitted energy.", "Our list of phases has no other structure of this formula, so none was compared.", "The moments on uranium are the spins alone, without the orbital moment, which opposes the spin and is usually as large or larger. The real moments on uranium, and their order, may be quite different, or they may vanish.", "Thorium and uranium have no stable isotopes, so this crystal is radioactive.", "The formation energy isn't corrected for spin–orbit coupling.", "In our tests on UO₂, CeO₂ and CeF₃, the gap in r²SCAN+U was about 1 to 3 eV too narrow (against the measured gaps in Chen and Kaltsoyannis, J. Phys. Chem. C 126, 11426, 2022; Lukens et al., Chemical Science, 2023; and Itoh et al., Journal of Luminescence, 2009).", "With spin–orbit coupling a gap in r²SCAN+U is usually too narrow, so it needn't be nearer the real one than the gap without.", "r²SCAN+U can choose the wrong magnetic order, or give one to a crystal that really has none.", "With a U, an order of the f orbitals can distort a crystal far more than it really does."], "caution": "Some of these results are doubtful; see the notes after them.", "structure": {"cell": {"a": 6.208, "c": 7.606}, "sites": [["Rb", "1a", 0, 0, 0], ["Rb", "1b", "1/3", "2/3", 0.332], ["Rb", "1c", "2/3", "1/3", 0.6653], ["Th", "1a", 0, 0, 0.4974], ["U", "1b", "1/3", "2/3", 0.8371], ["U", "1c", "2/3", "1/3", 0.1631], ["O", "3d", 0.1762, 0.8238, 0.6793], ["O", "3d", 0.4959, 0.5041, 0.9954], ["O", "3d", 0.8269, 0.1731, 0.3234]], "relaxed_in": "r²SCAN+U (U = 1 eV on uranium)", "before_relaxation": {"source": "a calculated one from the Alexandria database", "space_group": "P-3m1", "cell": {"a": 6.24, "c": 7.645}, "sites": [["Rb", "1a", 0, 0, 0], ["Rb", "2d", "1/3", "2/3", 0.3328], ["Th", "1b", 0, 0, 0.5], ["U", "2d", "1/3", "2/3", 0.8374], ["O", "3e", 0.5, 0, 0], ["O", "6i", 0.1747, 0.8253, 0.678]]}}, "values": {"formation_energy_eV_per_atom": -3.175, "energy_above_hull_meV_per_atom": 48, "band_gap_eV": 1.42, "gap_is_direct": false, "least_direct_gap_eV": 1.47, "density_g_per_cm3": 7.25, "volume_Å3_per_atom": 16.93, "magnetic_order": "ferromagnetic", "kind_of_order_is_decided_in_this_method": false, "net_moment_μB_per_formula_unit": 1.0, "band_gap_with_spin_orbit_eV": 1.16, "dimensions_of_bonding": 3, "is_polar": false, "nearest_neighbours_Å": {"U–O": 2.07, "Th–O": 2.28, "Rb–O": 3.08}, "neighbours": {"Rb1, Rb2 and Rb3": "12 O at 3.08 to 3.14 Å [RbO₁₂ cuboctahedron]", "Th": "6 O (3 at 2.28 and 3 at 2.35 Å) [ThO₆ octahedron]", "U1": "6 O (3 at 2.07 and 3 at 2.12 Å) [UO₆ octahedron]", "U2": "6 O (3 at 2.11 and 3 at 2.24 Å) [UO₆ octahedron]", "O1 and O3": "1 U at 2.07 to 2.11 Å, 1 Th at 2.28 to 2.35 Å and 4 Rb at 3.08 to 3.14 Å", "O2": "2 U at 2.12 and 2.24 Å (180° apart) and 4 Rb (3 at 3.10 and 1 at 3.11 Å)"}, "shortest_distances_of_other_pairs_Å": {"Rb–U": 3.76, "Rb–Th": 3.78}, "lowest_mixture_of_other_formulas": [{"formula": "Rb2UO4", "space_group": "I4/mmm", "share_of_atoms": 0.467, "formation_energy_eV_per_atom": -2.81, "structure_is_from": "the Materials Project"}, {"formula": "RbUO3", "space_group": "Pm-3m", "share_of_atoms": 0.333, "formation_energy_eV_per_atom": -3.158, "structure_is_from": "the Materials Project"}, {"formula": "ThO2", "space_group": "Fm-3m", "share_of_atoms": 0.2, "formation_energy_eV_per_atom": -4.293, "structure_is_from": "the Materials Project"}], "energy_above_that_mixture_meV_per_atom": 48}, "notes_on_the_results": {"notes": ["The lowest orders that were compared lie within 1 meV per magnetic atom of each other, so in this method the crystal would order only below about 10 K, if at all, unless other pairs of spins couple more strongly.", "The crystal's structure is within 0.1 Å of space group P-3m1.", "The crystal's relaxation began in space group P-3m1 with 15 atoms in the primitive cell, and didn't keep that symmetry.", "Through its 6 O, Th shares corners with 6 U. Through its 6 O, each U shares corners with 3 Th and 3 U (U–O–U 180°). That count leaves out Rb.", "The magnetic order is undecided, since the lowest states are too close to rank with confidence.", "Occupations of the f shells' natural orbitals, out of 1 for each spin, with U = 1 eV on uranium: U2, majority 1.00, 0.23, 0.22 × 2, 0.08 × 3 and minority 0.17 × 3, 0.08 × 3, 0.00; U1, 0.29 × 3, 0.14, 0.13 × 2, 0.00 in both spins. These 5f orbitals are found without spin–orbit coupling, which would mix them, so the real states are combinations of them.", "The electrons with a U may settle in several states, and this is the lowest that a search found in this cell. The orbitals with a U have less symmetry than the starting structure, and the atoms were free to follow.", "The band gap runs from the top of the valence bands at K in the majority spin to the bottom of the conduction bands at A in the other. The least direct gap within one spin lies at H."]}, "run_times": {"relaxation_and_ground_state": ["The learned potential PET-OMat, first guess at the structure, which DFT may not use (15 atoms): 8 s on 4 vCPUs (Intel Xeon).", "r²SCAN+U single point, 12 runs: from 15 s (15 atoms, 36 k-points, spin-polarised) to 79 s (15 atoms, 144 k-points, spin-polarised) on 4 vCPUs, summing to 7.8 min.", "r²SCAN+U single point, 3 runs (30 atoms, spin-polarised): from 45 s (18 k-points, light settings) to 2.8 min (72 k-points) on 16 vCPUs (Intel Xeon), summing to 4.6 min.", "r²SCAN+U search for the lowest filling of the orbitals, 3 runs (15 atoms, 18 k-points, spin-polarised, light settings): 16 s to 2.2 min each on 4 vCPUs (AMD EPYC), summing to 4.5 min.", "r²SCAN+U relaxation, 2 runs (15 atoms, spin-polarised): 16 s (36 k-points, 2 steps) and 84 s (100 k-points, 9 steps) on 16 vCPUs (Intel Xeon).", "r²SCAN+U single point with band energies, 2 runs (15 atoms, 144 k-points, spin-polarised): 35 s (bands at 11 k-points) and 52 s (bands at 39 k-points) on 16 vCPUs (Intel Xeon).", "r²SCAN+U single point with band energies (15 atoms, 36 k-points, bands at 12 k-points, spin-polarised): 33 s on 4 vCPUs (AMD EPYC).", "r²SCAN+U+SOC single point with band energies, 2 runs (15 atoms, 36 k-points): 61 s (bands at 12 k-points) and 4.8 min (with a search for the band edges over many further k-points) on 16 vCPUs (Intel Xeon).", "Together these used 4.5 vCPU-hours."]}}